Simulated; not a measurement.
{"formula": "Sr4Nb3MoO12", "space_group": "Im-3m", "property": "plasma frequency and Fermi velocity", "method": {"name": "r²SCAN+U (U = 2.7 eV on Mo)", "program": "The DFT code and BoltzTraP2 26.3.1", "known_error": "In our tests on 28 metals, its plasma frequencies missed the measured ones by 13% in the median and were mostly too high, most of all in the magnets Fe and FeSn, at 1.7 and 2.6 times the measured."}, "notes": ["BoltzTraP2 interpolated the bands from 84 irreducible k-points. The sums over the Fermi surface are at 300 K, without spin–orbit coupling. The plasma frequency is Drude's, unscreened. All electrons are taken to have one mean free path λ, which isn't calculated. Correlations that make electrons heavier are left out.", "These figures depend on the U, and this method can leave a real Mott insulator metallic.", "These are the figures of the magnetic order that is given, and can change much with that order.", "The remaining notes are on the crystal's structure and ground state.", "r²SCAN+U can choose the wrong magnetic order, or give one to a crystal that really has none."], "caution": "The crystal's structure or ground state is in some doubt; see the notes after the results.", "structure": {"cell": {"a": 8.084}, "sites": [["Sr", "8c", 0.25, 0.25, 0.25], ["Nb", "6b", 0, 0.5, 0.5], ["Mo", "2a", 0, 0, 0], ["O", "12d", 0.25, 0, 0.5], ["O", "12e", 0.2557, 0, 0]], "relaxed_in": "r²SCAN+U (U = 2.7 eV on Mo)", "starting_structure": "a calculated one from the Alexandria database"}, "values": {"plasma_frequency_eV": 2.4, "rms_fermi_velocity_1e5_m_per_s": 3.83, "resistivity_times_mean_free_path_1e-16_ohm_m2": 34.6, "spin_polarisation_of_current_percent": -100}, "ground_state": {"method": "r²SCAN+U", "program": "dft", "energy_above_hull_meV_per_atom": 63, "magnetic_order": "ferromagnetic"}, "notes_on_the_results": {"notes": ["The mean plasma frequency is 0.00 eV for the majority spin and 2.40 eV for the minority spin, which add in squares. In these sums the two spins have 0.00 and 0.20 states per eV and atom. With one relaxation time, the current's spin polarisation is 100%, in favour of the minority spin.", "The remaining notes are on the crystal's structure and ground state.", "The lowest calculated mixture of competing phases rests on the fitted energy of Mo, with which that metal's compounds are usually off by 0.1 eV for each of its atoms, and seldom by over 0.3. Alloys and other metal-rich compounds of Mo are left out in r²SCAN+U, and one of them might lower the mixture.", "The ground state's Fermi level lies about 1.0 eV above a gap of about 0.7 eV, with 2 electrons between them for every 20 atoms.", "The crystal comes out as a metal with its U, which suits insulators: a U favours moments, and an order of charges or orbitals that would open a gap can be missed."]}, "run_times": {"this_property": ["r²SCAN+U single point with band energies, 5 runs (20 atoms, 7×7×7 k-mesh, spin-polarised): from 11 s (bands at 20 k-points) to 72 s (bands at 320 k-points) on 16 vCPUs (AMD EPYC), summing to 3.0 min.", "BoltzTraP2, band interpolation and Boltzmann transport, 3 runs (20 atoms, 3 bands): from 2 s (47 irreducible k-points) to 3 s (84 irreducible k-points) on 4 vCPUs (Intel Xeon), summing to 8 s.", "Together these used 49 vCPU-minutes."]}}